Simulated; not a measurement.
{"material": "amorphous Al₁O₀.₆N₀.₆ on Si", "family": "amorphous insulators on silicon, germanium and other cubic channels", "design": {"channel": "Si", "host": "Al", "guest": null, "share": 0.1, "nitrogen": 0.5}, "what": "one periodic stack of amorphous Al₁O₀.₆N₀.₆ and Si(001), with two interfaces", "formula": "Al71N49O49Si88", "method": "A stack is periodic, with two abrupt interfaces on Si(001), and has no native oxide, interlayer, hydrogen or fixed charge. The insulator has just enough extra anions to take the electrons of the faces' cut bonds. The insulator was melted and quenched between the faces by the learned potential PET-MAD, with every mass set to 25 u, under restraints that keep the channel whole, its back bonds free of anions, the anions apart and the film unpolarised. Then r²SCAN relaxed it for up to about eight steps at one k-point, with the channel's inner planes held, and lined up the two sides by the potentials at their atoms. The insulator's edges are medians over 6 cells of the glass alone, which PET-MAD quenched and r²SCAN relaxed. They are from PBE0 with 1/ε∞ of exact exchange, in one snapshot of PET-MAD's zero-point and 300 K vibrations. The channel's edges are HSE06's at r²SCAN's lattice, with the valence edge raised as spin–orbit coupling raises r²SCAN's. The code is our DFT code, but for the channel's lattice and spin–orbit shift and the glass's ε∞, which are VASP's.", "check_against_measurements": {"summary": "This method failed its check, against internal photoemission from one group on 12 channels and photoemission from seven groups on silicon. Between channels, a change in the insulator's conduction edge over the channel's valence edge was 0.68 eV off (root mean square), where 0.5 was allowed and predicting no change gives 0.70. A change of insulator was 0.69 eV off for electrons, against 0.64, and 0.87 for holes, against 0.92. Without silica, both were about twice as far off as predicting no change. Against internal photoemission, the conduction edges of insulators other than silica lay 0.5 eV too low on silicon, on average, and 0.5 eV too high on germanium. Barriers for holes were 0.7 eV too high on average, and Al₂O₃'s and HfO₂'s on silicon 0.9 to 2.3 eV too high. Nine of the alloy channels weren't compared, SiGe among them. The channel's gap, which the barrier for electrons subtracts, is unchecked, as are the density, the permittivity and the bonds.", "properties": {}}, "caveats": ["The potential feels no long-range field, and it sets where the ions near the interface end up, and so the interface's dipole. Melting eight pairs again in r²SCAN moved their mean barriers by up to 0.7 eV, and the standard errors leave that out.", "A stack has a gap if r²SCAN gives it over 0.3 eV at its one k-point. The others are averaged in, and the mean is unsound if they are the majority.", "By our own rule, a cell is partly crystallised if its cations' strongest Bragg peak is over half a perfect crystal's. Glassy ones have 0.15 to 0.4 of it, and some lie between.", "The hybrid's gaps of these glasses can miss those of real films by about 2 eV either way. Silica's is 9.9 eV against a measured 8.9 (Afanas'ev and Stesmans, 2000)."], "why_null": "On silicon, melts by this potential put the conduction edges of Al₂O₃, AlN and ZrO₂ 0.9 to 1.7 eV below those from internal photoemission, so such melts' barriers are left null where the cations are mostly Al or mostly Zr.", "against_photoemission": "This very pair wasn't compared. In the check's Al₂O₃ on Si, the insulator's conduction edge over the channel's valence edge is 1.37 eV below the median of 4 series of measurements (whose values span 0.6 eV), and the barrier for holes is 1.87 eV above the median of 6 series of measurements (whose values span 1.0 eV). In the check's AlN on Si, the insulator's conduction edge over the channel's valence edge is 1.70 eV below one group's measured value, and the barrier for holes is 0.53 eV below what follows from that group's gap of the insulator. Nitrogen moves the valence edge, and this design may miss by another amount.", "this_stack": {"electron_barrier_ev": null, "hole_barrier_ev": null, "r2scan_gap_at_one_k_point_ev": 0.576}, "mean_of_all_stacks": {"electron_barrier_ev": null, "hole_barrier_ev": null, "percent_with_a_gap": 70.0}, "partly_crystallised": false, "strongest_bragg_peak_of_the_cations": 0.211, "mean_atom_of_the_channel_faces": {"bonds_to_insulator_anions": 1.875, "bonds_to_insulator_cations": 0.125, "bonds_along_the_face": 0.0, "share_with_under_four_bonds": 0.125}, "largest_force_left_ev_angstrom": 0.058, "quench_ps": 13.8, "structure_from_learned_potential": {"lattice_angstrom": [[10.88, 0.0, 0.0], [0.0, 10.88, 0.0], [0.0, 0.0, 32.698]], "sites_fractional": [["Si", 0.9929, 0.9842, 0.4149], ["Si", 0.2824, 0.2751, 0.4137], ["Si", 0.0037, 0.4611, 0.4219], ["Si", 0.2678, 0.7562, 0.4201], ["Si", 0.469, 0.9552, 0.4068], ["Si", 0.7697, 0.2717, 0.4182], ["Si", 0.495, 0.4766, 0.4089], ["Si", 0.7858, 0.7727, 0.4205], ["Si", 0.1331, 0.3715, 0.3724], ["Si", 0.3777, 0.1211, 0.3744], ["Si", 0.1306, 0.8677, 0.3761], ["Si", 0.3758, 0.6238, 0.3745], ["Si", 0.6347, 0.3672, 0.3702], ["Si", 0.8766, 0.1252, 0.3764], ["Si", 0.6368, 0.8666, 0.3757], ["Si", 0.8893, 0.6187, 0.3816], ["Si", 0.0003, 0.2483, 0.333], ["Si", 0.248, 0.9972, 0.3333], ["Si", 0.0017, 0.7459, 0.3349], ["Si", 0.2509, 0.5034, 0.3321], ["Si", 0.5023, 0.2453, 0.3317], ["Si", 0.7513, 0.0026, 0.3338], ["Si", 0.5007, 0.7488, 0.3334], ["Si", 0.7573, 0.5055, 0.3343], ["Si", 0.125, 0.125, 0.2911], ["Si", 0.375, 0.375, 0.2911], ["Si", 0.125, 0.625, 0.2911], ["Si", 0.375, 0.875, 0.2911], ["Si", 0.625, 0.125, 0.2911], ["Si", 0.875, 0.375, 0.2911], ["Si", 0.625, 0.625, 0.2911], ["Si", 0.875, 0.875, 0.2911], ["Si", 0.0, 0.0, 0.2495], ["Si", 0.25, 0.25, 0.2495], ["Si", 0.0, 0.5, 0.2495], ["Si", 0.25, 0.75, 0.2495], ["Si", 0.5, 0.0, 0.2495], ["Si", 0.75, 0.25, 0.2495], ["Si", 0.5, 0.5, 0.2495], ["Si", 0.75, 0.75, 0.2495], ["Si", 0.125, 0.375, 0.208], ["Si", 0.375, 0.125, 0.208], ["Si", 0.125, 0.875, 0.208], ["Si", 0.375, 0.625, 0.208], ["Si", 0.625, 0.375, 0.208], ["Si", 0.875, 0.125, 0.208], ["Si", 0.625, 0.875, 0.208], ["Si", 0.875, 0.625, 0.208], ["Si", 0.0, 0.25, 0.1664], ["Si", 0.25, 0.0, 0.1664], ["Si", 0.0, 0.75, 0.1664], ["Si", 0.25, 0.5, 0.1664], ["Si", 0.5, 0.25, 0.1664], ["Si", 0.75, 0.0, 0.1664], ["Si", 0.5, 0.75, 0.1664], ["Si", 0.75, 0.5, 0.1664], ["Si", 0.125, 0.125, 0.1248], ["Si", 0.375, 0.375, 0.1248], ["Si", 0.125, 0.625, 0.1248], ["Si", 0.375, 0.875, 0.1248], ["Si", 0.625, 0.125, 0.1248], ["Si", 0.875, 0.375, 0.1248], ["Si", 0.625, 0.625, 0.1248], ["Si", 0.875, 0.875, 0.1248], ["Si", 0.9984, 0.0063, 0.08], ["Si", 0.2475, 0.2545, 0.084], ["Si", 0.9991, 0.4986, 0.0817], ["Si", 0.2448, 0.7595, 0.0831], ["Si", 0.5005, 0.0018, 0.0808], ["Si", 0.7536, 0.2468, 0.0818], ["Si", 0.4898, 0.509, 0.084], ["Si", 0.7515, 0.752, 0.0845], ["Si", 0.1252, 0.3744, 0.0399], ["Si", 0.3758, 0.1409, 0.0411], ["Si", 0.1387, 0.8893, 0.0373], ["Si", 0.3665, 0.6413, 0.0408], ["Si", 0.6188, 0.378, 0.0471], ["Si", 0.876, 0.1299, 0.0348], ["Si", 0.6377, 0.8777, 0.0412], ["Si", 0.8722, 0.6267, 0.041], ["Si", 0.0324, 0.2347, 0.9927], ["Si", 0.2466, 0.0422, 0.9948], ["Si", 0.9642, 0.7973, 0.0099], ["Si", 0.2517, 0.5052, 0.0001], ["Si", 0.4674, 0.3017, 0.0019], ["Si", 0.765, 0.9837, 0.992], ["Si", 0.5303, 0.7297, 0.0029], ["Si", 0.7197, 0.513, 0.0044], ["O", 0.7605, 0.4374, 0.9645], ["N", 0.0434, 0.5983, 0.6451], ["O", 0.9626, 0.0374, 0.9038], ["N", 0.8281, 0.7957, 0.5487], ["O", 0.8084, 0.0345, 0.6925], ["Al", 0.6906, 0.6481, 0.8321], ["Al", 0.316, 0.3296, 0.6346], ["Al", 0.0788, 0.7641, 0.6414], ["N", 0.7637, 0.4709, 0.6148], ["Al", 0.1276, 0.6215, 0.8512], ["Al", 0.1502, 0.587, 0.498], ["Al", 0.6351, 0.398, 0.483], ["N", 0.0052, 0.3164, 0.9481], ["O", 0.9739, 0.4284, 0.7658], ["N", 0.496, 0.9468, 0.7988], ["N", 0.3406, 0.7721, 0.7571], ["N", 0.7198, 0.334, 0.7125], ["Al", 0.8641, 0.4256, 0.7228], ["Al", 0.1118, 0.3045, 0.4846], ["N", 0.6991, 0.7714, 0.6415], ["Al", 0.8535, 0.3568, 0.9313], ["Al", 0.3068, 0.12, 0.6046], ["O", 0.0091, 0.6609, 0.5182], ["Al", 0.2353, 0.3354, 0.8489], ["N", 0.0216, 0.9193, 0.744], ["O", 0.8743, 0.4674, 0.8917], ["N", 0.2738, 0.4954, 0.6358], ["O", 0.5999, 0.5953, 0.9846], ["Al", 0.4226, 0.5761, 0.6411], ["Al", 0.5997, 0.0547, 0.7712], ["N", 0.3797, 0.1754, 0.6534], ["Al", 0.7141, 0.4197, 0.559], ["O", 0.1849, 0.5329, 0.9522], ["Al", 0.5329, 0.2587, 0.5638], ["N", 0.1411, 0.7406, 0.5865], ["Al", 0.2722, 0.8724, 0.8618], ["Al", 0.7844, 0.157, 0.6021], ["Al", 0.4165, 0.0795, 0.6985], ["N", 0.5091, 0.2847, 0.9502], ["N", 0.4639, 0.1062, 0.5775], ["N", 0.0702, 0.6741, 0.7991], ["Al", 0.0042, 0.2816, 0.7883], ["N", 0.5063, 0.1462, 0.8832], ["O", 0.2603, 0.7922, 0.9538], ["Al", 0.0634, 0.2467, 0.7002], ["N", 0.1279, 0.1205, 0.9739], ["N", 0.9721, 0.1954, 0.7421], ["N", 0.4567, 0.4103, 0.7545], ["N", 0.0538, 0.2118, 0.5249], ["O", 0.6281, 0.0041, 0.51], ["Al", 0.6217, 0.1804, 0.9273], ["N", 0.7216, 0.0148, 0.8574], ["O", 0.4235, 0.72, 0.6671], ["N", 0.8421, 0.5955, 0.7321], ["Al", 0.1168, 0.1059, 0.9168], ["N", 0.2084, 0.9209, 0.814], ["N", 0.6006, 0.7889, 0.729], ["N", 0.7407, 0.5256, 0.5155], ["Al", 0.1431, 0.9645, 0.7092], ["Al", 0.7978, 0.4051, 0.8468], ["O", 0.8212, 0.5465, 0.8196], ["O", 0.1888, 0.8287, 0.679], ["Al", 0.8463, 0.6552, 0.5126], ["Al", 0.0012, 0.7888, 0.5552], ["O", 0.6412, 0.3995, 0.8544], ["N", 0.0792, 0.4616, 0.4682], ["O", 0.7471, 0.7661, 0.797], ["Al", 0.9354, 0.5818, 0.7795], ["O", 0.4691, 0.5756, 0.9089], ["O", 0.1971, 0.0036, 0.601], ["O", 0.3974, 0.3679, 0.8414], ["Al", 0.5598, 0.8158, 0.6763], ["N", 0.0272, 0.7093, 0.8964], ["O", 0.2252, 0.2345, 0.4567], ["Al", 0.6689, 0.3788, 0.6588], ["N", 0.2274, 0.2455, 0.9014], ["Al", 0.9356, 0.4765, 0.6307], ["Al", 0.4929, 0.4761, 0.9475], ["N", 0.3805, 0.4279, 0.9876], ["O", 0.1426, 0.4634, 0.8719], ["Al", 0.0491, 0.0385, 0.6276], ["Al", 0.5772, 0.297, 0.7498], ["O", 0.8836, 0.8858, 0.4281], ["O", 0.8703, 0.2715, 0.8247], ["N", 0.6097, 0.2111, 0.7998], ["N", 0.2277, 0.5857, 0.7188], ["O", 0.5638, 0.5072, 0.6596], ["O", 0.2512, 0.5292, 0.5446], ["Al", 0.5357, 0.2779, 0.8456], ["Al", 0.7585, 0.1499, 0.818], ["O", 0.5066, 0.9693, 0.663], ["O", 0.1474, 0.2776, 0.8103], ["N", 0.9713, 0.8921, 0.6346], ["Al", 0.1376, 0.3894, 0.9219], ["Al", 0.5046, 0.7768, 0.7768], ["N", 0.3838, 0.8643, 0.4369], ["N", 0.7455, 0.7514, 0.472], ["Al", 0.3657, 0.7903, 0.4878], ["Al", 0.0172, 0.0567, 0.507], ["N", 0.4948, 0.6096, 0.5902], ["Al", 0.4174, 0.4792, 0.559], ["Al", 0.065, 0.8584, 0.7944], ["Al", 0.4713, 0.7429, 0.5588], ["O", 0.9664, 0.3795, 0.6768], ["N", 0.873, 0.8751, 0.9804], ["N", 0.7756, 0.0286, 0.7776], ["Al", 0.1896, 0.6842, 0.924], ["N", 0.2637, 0.6976, 0.8714], ["Al", 0.5304, 0.1069, 0.6325], ["Al", 0.3291, 0.9346, 0.7778], ["Al", 0.3889, 0.8776, 0.9377], ["O", 0.8873, 0.3657, 0.4264], ["O", 0.2765, 0.5163, 0.7945], ["O", 0.7703, 0.2349, 0.9068], ["N", 0.7023, 0.2509, 0.4649], ["N", 0.5383, 0.3923, 0.5298], ["Al", 0.1503, 0.5061, 0.678], ["N", 0.3618, 0.8707, 0.5385], ["O", 0.496, 0.7013, 0.5064], ["O", 0.1673, 0.9561, 0.8957], ["Al", 0.3809, 0.1856, 0.9199], ["Al", 0.2207, 0.6529, 0.7716], ["Al", 0.2115, 0.8821, 0.5644], ["Al", 0.8786, 0.6312, 0.8919], ["O", 0.2051, 0.2491, 0.6017], ["Al", 0.2965, 0.4382, 0.7418], ["Al", 0.7621, 0.896, 0.5054], ["O", 0.9509, 0.8878, 0.8344], ["Al", 0.6257, 0.6311, 0.4844], ["O", 0.1035, 0.0981, 0.6753], ["O", 0.1964, 0.3502, 0.703], ["Al", 0.157, 0.5614, 0.5949], ["N", 0.5199, 0.6451, 0.8201], ["O", 0.9548, 0.164, 0.6058], ["N", 0.2368, 0.7001, 0.4682], ["Al", 0.3024, 0.7326, 0.7038], ["Al", 0.4389, 0.491, 0.8048], ["O", 0.8519, 0.035, 0.5059], ["Al", 0.8036, 0.063, 0.9051], ["N", 0.5566, 0.1365, 0.7234], ["Al", 0.0592, 0.2689, 0.5764], ["Al", 0.4373, 0.6888, 0.8724], ["Al", 0.0191, 0.8881, 0.8844], ["O", 0.5787, 0.8563, 0.5704], ["Al", 0.82, 0.9152, 0.6555], ["Al", 0.5379, 0.99, 0.8572], ["O", 0.0548, 0.0367, 0.4557], ["Al", 0.7955, 0.9107, 0.8187], ["O", 0.5086, 0.8156, 0.9645], ["N", 0.6664, 0.2101, 0.641], ["O", 0.7526, 0.9959, 0.6094], ["O", 0.033, 0.4276, 0.5883], ["Al", 0.7403, 0.717, 0.7432], ["Al", 0.5011, 0.9773, 0.5448], ["Al", 0.6564, 0.606, 0.6258], ["N", 0.7153, 0.2374, 0.5569], ["N", 0.7026, 0.0497, 0.9504], ["N", 0.4361, 0.87, 0.8826], ["O", 0.7434, 0.6995, 0.8793], ["Al", 0.729, 0.1472, 0.5074], ["O", 0.2965, 0.0147, 0.7287], ["O", 0.4325, 0.3529, 0.596], ["Al", 0.9059, 0.0413, 0.7414], ["N", 0.5835, 0.5185, 0.4481], ["Al", 0.7047, 0.1651, 0.6956], ["Al", 0.7259, 0.8446, 0.5903], ["O", 0.3466, 0.0373, 0.9524], ["O", 0.074, 0.9252, 0.5354], ["O", 0.3923, 0.3727, 0.4235]]}, "structure_after_r2scan": {"lattice_angstrom": [[10.88, 0.0, 0.0], [0.0, 10.88, 0.0], [0.0, 0.0, 32.698]], "sites_fractional": [["Si", 0.989, 0.9851, 0.4148], ["Si", 0.2806, 0.2727, 0.4142], ["Si", 0.0005, 0.4591, 0.4215], ["Si", 0.263, 0.7548, 0.4198], ["Si", 0.4673, 0.9515, 0.4067], ["Si", 0.7662, 0.2713, 0.4183], ["Si", 0.4902, 0.4757, 0.4085], ["Si", 0.7852, 0.7725, 0.4207], ["Si", 0.1311, 0.3693, 0.3727], ["Si", 0.3768, 0.1197, 0.3744], ["Si", 0.1278, 0.8691, 0.3765], ["Si", 0.372, 0.6233, 0.3747], ["Si", 0.632, 0.3683, 0.3706], ["Si", 0.8728, 0.1251, 0.3767], ["Si", 0.638, 0.866, 0.376], ["Si", 0.8877, 0.618, 0.3821], ["Si", 0.9986, 0.2472, 0.333], ["Si", 0.247, 0.9961, 0.3331], ["Si", 0.0002, 0.7458, 0.3348], ["Si", 0.2492, 0.5011, 0.3319], ["Si", 0.5021, 0.245, 0.3317], ["Si", 0.7505, 0.0019, 0.3333], ["Si", 0.4983, 0.7481, 0.3336], ["Si", 0.7561, 0.5044, 0.3342], ["Si", 0.125, 0.125, 0.2911], ["Si", 0.375, 0.375, 0.2911], ["Si", 0.125, 0.625, 0.2911], ["Si", 0.375, 0.875, 0.2911], ["Si", 0.625, 0.125, 0.2911], ["Si", 0.875, 0.375, 0.2911], ["Si", 0.625, 0.625, 0.2911], ["Si", 0.875, 0.875, 0.2911], ["Si", 0.0, 0.0, 0.2495], ["Si", 0.25, 0.25, 0.2495], ["Si", 0.0, 0.5, 0.2495], ["Si", 0.25, 0.75, 0.2495], ["Si", 0.5, 0.0, 0.2495], ["Si", 0.75, 0.25, 0.2495], ["Si", 0.5, 0.5, 0.2495], ["Si", 0.75, 0.75, 0.2495], ["Si", 0.125, 0.375, 0.208], ["Si", 0.375, 0.125, 0.208], ["Si", 0.125, 0.875, 0.208], ["Si", 0.375, 0.625, 0.208], ["Si", 0.625, 0.375, 0.208], ["Si", 0.875, 0.125, 0.208], ["Si", 0.625, 0.875, 0.208], ["Si", 0.875, 0.625, 0.208], ["Si", 0.0, 0.25, 0.1664], ["Si", 0.25, 0.0, 0.1664], ["Si", 0.0, 0.75, 0.1664], ["Si", 0.25, 0.5, 0.1664], ["Si", 0.5, 0.25, 0.1664], ["Si", 0.75, 0.0, 0.1664], ["Si", 0.5, 0.75, 0.1664], ["Si", 0.75, 0.5, 0.1664], ["Si", 0.125, 0.125, 0.1248], ["Si", 0.375, 0.375, 0.1248], ["Si", 0.125, 0.625, 0.1248], ["Si", 0.375, 0.875, 0.1248], ["Si", 0.625, 0.125, 0.1248], ["Si", 0.875, 0.375, 0.1248], ["Si", 0.625, 0.625, 0.1248], ["Si", 0.875, 0.875, 0.1248], ["Si", 0.9972, 0.0065, 0.0801], ["Si", 0.2468, 0.2546, 0.084], ["Si", 0.9972, 0.4986, 0.0818], ["Si", 0.244, 0.7589, 0.0834], ["Si", 0.5002, 0.0002, 0.0814], ["Si", 0.7519, 0.247, 0.0821], ["Si", 0.4886, 0.5082, 0.084], ["Si", 0.7511, 0.7514, 0.0843], ["Si", 0.1191, 0.3702, 0.0402], ["Si", 0.3734, 0.1366, 0.0415], ["Si", 0.1353, 0.886, 0.0374], ["Si", 0.3613, 0.6375, 0.0409], ["Si", 0.6145, 0.3743, 0.0468], ["Si", 0.8695, 0.1268, 0.0348], ["Si", 0.6323, 0.8734, 0.0414], ["Si", 0.8683, 0.6222, 0.04], ["Si", 0.0245, 0.2299, 0.9938], ["Si", 0.2401, 0.0393, 0.9961], ["Si", 0.9603, 0.7939, 0.009], ["Si", 0.2456, 0.4998, 0.001], ["Si", 0.462, 0.2974, 0.0023], ["Si", 0.758, 0.9792, 0.9925], ["Si", 0.5235, 0.7256, 0.0035], ["Si", 0.7128, 0.5096, 0.0041], ["O", 0.7514, 0.4359, 0.9633], ["N", 0.0355, 0.5942, 0.6451], ["O", 0.9525, 0.0304, 0.9054], ["N", 0.8216, 0.7936, 0.5489], ["O", 0.797, 0.0299, 0.6933], ["Al", 0.6798, 0.6405, 0.8329], ["Al", 0.3081, 0.3265, 0.634], ["Al", 0.069, 0.7613, 0.6415], ["N", 0.7539, 0.4681, 0.6151], ["Al", 0.1172, 0.614, 0.8519], ["Al", 0.144, 0.5853, 0.4974], ["Al", 0.628, 0.3974, 0.4829], ["N", 0.9956, 0.3109, 0.9491], ["O", 0.9619, 0.4225, 0.7663], ["N", 0.4851, 0.9409, 0.7994], ["N", 0.3297, 0.7684, 0.7576], ["N", 0.7072, 0.33, 0.7131], ["Al", 0.8517, 0.4209, 0.7235], ["Al", 0.1076, 0.3014, 0.4843], ["N", 0.69, 0.7681, 0.6416], ["Al", 0.8443, 0.3499, 0.9315], ["Al", 0.2982, 0.1162, 0.6051], ["O", 0.0017, 0.6582, 0.518], ["Al", 0.2226, 0.3268, 0.8501], ["N", 0.0123, 0.9156, 0.7449], ["O", 0.8657, 0.4593, 0.8912], ["N", 0.2649, 0.4916, 0.6363], ["O", 0.5938, 0.5935, 0.985], ["Al", 0.413, 0.5731, 0.6415], ["Al", 0.5893, 0.0478, 0.7716], ["N", 0.3717, 0.1732, 0.6535], ["Al", 0.7057, 0.4172, 0.5588], ["O", 0.1775, 0.5264, 0.9531], ["Al", 0.5248, 0.2561, 0.5637], ["N", 0.1321, 0.7382, 0.5867], ["Al", 0.2615, 0.8663, 0.8625], ["Al", 0.7751, 0.154, 0.6023], ["Al", 0.407, 0.076, 0.6986], ["N", 0.501, 0.2796, 0.9502], ["N", 0.455, 0.1036, 0.5777], ["N", 0.059, 0.6694, 0.7998], ["Al", 0.9909, 0.2754, 0.7887], ["N", 0.4954, 0.1394, 0.8837], ["O", 0.2527, 0.7844, 0.9543], ["Al", 0.0507, 0.2433, 0.7006], ["N", 0.1205, 0.1157, 0.9752], ["N", 0.9593, 0.1899, 0.7424], ["N", 0.4439, 0.4029, 0.7554], ["N", 0.049, 0.2102, 0.5251], ["O", 0.6215, 0.0028, 0.5099], ["Al", 0.612, 0.1736, 0.9276], ["N", 0.711, 0.0072, 0.8583], ["O", 0.4133, 0.7173, 0.6674], ["N", 0.8306, 0.5908, 0.7328], ["Al", 0.107, 0.0985, 0.9182], ["N", 0.1988, 0.9165, 0.8148], ["N", 0.59, 0.7844, 0.7295], ["N", 0.7325, 0.5255, 0.5161], ["Al", 0.1329, 0.9609, 0.7096], ["Al", 0.7851, 0.3974, 0.8472], ["O", 0.8069, 0.5371, 0.8191], ["O", 0.1787, 0.825, 0.6795], ["Al", 0.8388, 0.6536, 0.5124], ["Al", 0.994, 0.7857, 0.5545], ["O", 0.6283, 0.393, 0.8546], ["N", 0.0755, 0.4586, 0.4681], ["O", 0.7365, 0.7595, 0.798], ["Al", 0.9239, 0.5762, 0.7801], ["O", 0.4602, 0.5688, 0.9091], ["O", 0.188, 0.0, 0.6016], ["O", 0.3844, 0.3594, 0.8415], ["Al", 0.5503, 0.8126, 0.6766], ["N", 0.0175, 0.7021, 0.8976], ["O", 0.2256, 0.2326, 0.4579], ["Al", 0.6595, 0.3757, 0.6591], ["N", 0.2165, 0.2383, 0.9024], ["Al", 0.9258, 0.4728, 0.6311], ["Al", 0.4852, 0.4678, 0.9472], ["N", 0.3737, 0.4221, 0.9879], ["O", 0.1329, 0.4565, 0.8728], ["Al", 0.0397, 0.035, 0.628], ["Al", 0.5655, 0.2908, 0.7507], ["O", 0.8826, 0.8851, 0.4299], ["O", 0.8576, 0.2639, 0.8248], ["N", 0.5981, 0.2034, 0.8005], ["N", 0.2192, 0.5828, 0.7192], ["O", 0.5543, 0.5044, 0.6599], ["O", 0.2448, 0.5266, 0.5451], ["Al", 0.5236, 0.2707, 0.8462], ["Al", 0.7463, 0.1417, 0.8189], ["O", 0.4967, 0.9661, 0.663], ["O", 0.1329, 0.2711, 0.8115], ["N", 0.9616, 0.889, 0.6356], ["Al", 0.1281, 0.3829, 0.9231], ["Al", 0.4934, 0.7715, 0.7772], ["N", 0.3827, 0.8599, 0.4366], ["N", 0.7408, 0.75, 0.472], ["Al", 0.36, 0.7882, 0.4876], ["Al", 0.0108, 0.0559, 0.507], ["N", 0.4868, 0.6071, 0.5906], ["Al", 0.4102, 0.477, 0.5587], ["Al", 0.0548, 0.8549, 0.7954], ["Al", 0.464, 0.7407, 0.5588], ["O", 0.9521, 0.3737, 0.6771], ["N", 0.8673, 0.8725, 0.9804], ["N", 0.7648, 0.0208, 0.7785], ["Al", 0.1803, 0.6776, 0.9247], ["N", 0.2529, 0.6914, 0.8717], ["Al", 0.522, 0.1041, 0.6325], ["Al", 0.3187, 0.9304, 0.7784], ["Al", 0.3797, 0.8719, 0.9385], ["O", 0.8854, 0.3621, 0.4275], ["O", 0.2658, 0.513, 0.7947], ["O", 0.7608, 0.2282, 0.907], ["N", 0.6964, 0.2506, 0.465], ["N", 0.5322, 0.3904, 0.5303], ["Al", 0.1425, 0.5039, 0.6783], ["N", 0.3543, 0.8682, 0.5388], ["O", 0.4897, 0.699, 0.5068], ["O", 0.1564, 0.9483, 0.8967], ["Al", 0.3707, 0.1795, 0.9206], ["Al", 0.2097, 0.6494, 0.7721], ["Al", 0.2035, 0.8797, 0.5643], ["Al", 0.8692, 0.623, 0.8938], ["O", 0.196, 0.2451, 0.6023], ["Al", 0.2849, 0.4352, 0.7423], ["Al", 0.7564, 0.8947, 0.5052], ["O", 0.9414, 0.8827, 0.8358], ["Al", 0.6194, 0.6309, 0.4838], ["O", 0.0924, 0.0948, 0.6759], ["O", 0.1823, 0.3482, 0.7042], ["Al", 0.1479, 0.5583, 0.5952], ["N", 0.509, 0.6395, 0.8204], ["O", 0.9459, 0.1605, 0.606], ["N", 0.2307, 0.6993, 0.4681], ["Al", 0.2927, 0.7298, 0.7042], ["Al", 0.427, 0.4844, 0.8055], ["O", 0.8457, 0.0339, 0.5068], ["Al", 0.7935, 0.056, 0.906], ["N", 0.5469, 0.1314, 0.724], ["Al", 0.0509, 0.266, 0.5767], ["Al", 0.4264, 0.6824, 0.873], ["Al", 0.0077, 0.8806, 0.8863], ["O", 0.5717, 0.8541, 0.5702], ["Al", 0.8099, 0.9118, 0.6559], ["Al", 0.5275, 0.9833, 0.8579], ["O", 0.0485, 0.0413, 0.4557], ["Al", 0.786, 0.904, 0.8197], ["O", 0.5004, 0.8128, 0.9653], ["N", 0.6575, 0.2073, 0.6414], ["O", 0.7437, 0.9933, 0.61], ["O", 0.0242, 0.4239, 0.589], ["Al", 0.7289, 0.7121, 0.744], ["Al", 0.4939, 0.975, 0.5444], ["Al", 0.646, 0.6032, 0.6257], ["N", 0.7069, 0.2348, 0.5573], ["N", 0.6925, 0.044, 0.9511], ["N", 0.4255, 0.8633, 0.8831], ["O", 0.7352, 0.691, 0.8799], ["Al", 0.7229, 0.1462, 0.5073], ["O", 0.287, 0.0105, 0.7289], ["O", 0.4235, 0.3503, 0.5956], ["Al", 0.8944, 0.0352, 0.7421], ["N", 0.5773, 0.5175, 0.4482], ["Al", 0.6944, 0.1617, 0.6961], ["Al", 0.7185, 0.8424, 0.5903], ["O", 0.3376, 0.0318, 0.9532], ["O", 0.0665, 0.9231, 0.5353], ["O", 0.388, 0.373, 0.4242]]}, "definitions": "The barrier for holes is the channel's valence edge less the insulator's, and that for electrons is the insulator's conduction edge less the channel's. By our own rule, the glass's valence edge passes over one filled level for every 20 anions, which in oxides usually puts it 0.2 to 0.7 eV under the highest, and with nitrogen can put it further. Its conduction edge passes over up to as many empty levels that are spread over fewer than ten atoms.", "run_times": ["r²SCAN and HSE06 on the channel's crystal in our DFT code (8 atoms): 26 s on 16 vCPUs (Intel Xeon).", "melt, quench and vibrations of the glass with PET-MAD, 6 runs (132 atoms): 2,852 to 2,933 s each on 4 vCPUs (AMD EPYC).", "r²SCAN relaxation of the glass in our DFT code, 6 runs (132 atoms): 133 to 817 s each on 16 vCPUs (AMD EPYC, Intel Xeon).", "levels of the glass in our DFT code, once with HSE06 and twice with dielectric-dependent PBE0, 6 runs (132 atoms): 118 to 254 s each on 16 vCPUs (AMD EPYC, Intel Xeon).", "melt and quench of the insulator on the channel with PET-MAD, 10 runs (257 atoms): 627 to 2,092 s each on 16 vCPUs (AMD EPYC, Intel Xeon).", "r²SCAN relaxation of the stack in our DFT code, 10 runs (257 atoms): 96 to 181 s each on 16 vCPUs (AMD EPYC, Intel Xeon)."]}